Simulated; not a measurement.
{"formula": "HgCdO2", "space_group": "C2/m", "property": "point defect", "of": {"defect": "Dy on Hg's site"}, "method": {"name": "r²SCAN supercell at one k-point, searched from several starting structures in PBEsol, corrected for its size, and set against HSE06's band edges, with the 4f electrons of Dy held in the core, as many as Dy³⁺ has", "program": "VASP 6.6.1, with our DFT code for the band edges and the permittivity, and pydefect 0.10.1 for the correction", "known_error": "This sort of defect wasn't checked systematically, but donors' levels deeper than 0.1 eV were 0.4 eV from measured ones on average, and anion vacancies' 0.6 eV; any level at which the 4f shell of Dy gains or loses an electron is missing, and so is any charge that needs one; formation energies were 0.5 eV off for Schottky and Frenkel pairs, nearly all in halides, and a like calculation of neutral oxygen vacancies was 0.8 eV off."}, "notes": ["Charges from +1 to −1 were calculated, in a supercell of 64 atoms whose images lie 10.5 Å apart. There, at one mean-value k-point, away from Γ, VASP relaxed twelve defect structures with PBEsol, and then, with r²SCAN, the best at each charge that the defect held. A relaxation stops, often at its first step in the second functional, once it is predicted to gain under 4 meV more in the first or 8 meV in the second, and that gain is counted. One that runs out of steps may have up to 50 meV left. The size correction (after Kumagai and Oba) uses a static permittivity of 7.7 to 10.9 by axis.", "Only the nearest neighbours are listed, so longer bonds may be left out.", "The remaining notes are on the crystal's structure and ground state.", "The gap of an oxide of Zn, Cd, In or tetravalent Sn in r²SCAN is often half the real one."], "caution": "Some of these results are doubtful; see the notes after them.", "structure": {"cell": {"a": 6.036, "b": 3.473, "c": 6.241, "beta": 99.71}, "sites": [["Hg", "2a", 0, 0, 0], ["Cd", "2d", 0, 0.5, 0.5], ["O", "4i", 0.1336, 0, 0.3123]], "relaxed_in": "r²SCAN", "starting_structure": "a calculated one from the Materials Project"}, "values": {"host_band_gap_eV": 1.93, "stable_charges": [1, 0], "transition_levels": [{"charges": "+1/0", "above_valence_band_eV": 1.86, "below_conduction_band_eV": 0.07, "kind": "shallow donor"}], "formation_energy_with_fermi_level_at_valence_band_top_eV": {"+1": 1.58, "0": 3.44}, "formation_energy_with_fermi_level_in_mid_gap_eV": 2.55, "growth_for_these_energies": {"chemical_potentials_from_elements_at_0_K_eV": {"Dy": -8.46, "Hg": 0.0}, "in_equilibrium_with": ["elemental Hg", "solid CdO from the Materials Project", "solid Dy₂HgO₄ (structure by analogy)"]}}, "ground_state": {"method": "r²SCAN", "program": "our DFT code", "energy_above_hull_meV_per_atom": 0, "magnetic_order": "none"}, "notes_on_the_results": {"notes": ["The perfect crystal gains by a distortion that a defect or a carrier set off in the larger supercell, so it is probably unstable at 0 K, and these numbers are for the undistorted form.", "Aligned by the mean electrostatic potential, HSE06's valence-band top lies 0.70 eV below r²SCAN's, and its conduction-band bottom 0.30 eV above r²SCAN's, whose gap is 0.93 eV with the supercell's settings. These values leave out spin–orbit coupling, which widens the ground state's gap by 0.04 eV. Unless it is said below, a deep level stays put while those edges move, so its depth changes by that edge's shift.", "With r²SCAN, VASP also ran the states that are stable or nearly so in a larger supercell, of 128 atoms whose images lie 13.9 Å apart, but at a charge of +1, a distortion arises there by which the perfect crystal itself gains 0.09 eV. In that cell the formation energy differs from the first cell's by roughly −0.8 eV at a charge of +1. That includes the effect of the cell's size, and where a state distorts the crystal, it is counted from the perfect crystal with that distortion. All these states keep the first cell's energies, which are less sure than usual, and the undistorted crystal is probably unstable at 0 K.", "The level (+1/0) is shallow: no deeper state of its electron was found by a search that began in PBEsol, and a hydrogen-like model with a calculated band mass of 0.38 free-electron masses binds it by roughly 0.069 eV.", "At a charge of +1, it has 4 O at 2.04 to 2.29 Å, where Hg had 2 O at 1.98 Å, and lies 1.1 Å off the site.", "By these energies the crystal can't form from O₂ at 1000 K and 1 bar (−1.10 eV for O), so the growth that needs the least of that gas is taken, whether or not it is the best.", "The 4f electrons of Dy are held in the core, so any band edge, level or trapping that they would bring is left out. At a charge of −1 the extra electrons spread widely from each of the search's usual starting structures that settled in PBEsol, whose conduction band lies too low. So three distorted starting structures were relaxed again at a k-point where that band lies 1.05 eV higher. None gave a settled structure with those electrons localised in the gap. A DX centre isn't ruled out.", "With the Fermi level at the valence-band top, the formation energy is 6.21 eV at a charge of −1. By these runs that charge is never stable, and in a larger cell the defect may not keep it."]}, "run_times": {"this_property": ["Our DFT code, r²SCAN single point (4 atoms, 147 k-points): 7 s on 4 vCPUs (AMD EPYC).", "Our DFT code, HSE06 single point (4 atoms, 256 k-points): 23 s on 16 vCPUs (AMD EPYC).", "Our DFT code, r²SCAN single point with band energies (4 atoms, 288 k-points, bands at 4 k-points): 6 s on 4 vCPUs (AMD EPYC).", "Our DFT code, r²SCAN DFPT Γ-point phonons, permittivity and Born charges with their ground state (4 atoms, 324 k-points, further k-points of its own for the field's response): 33 s on 16 vCPUs (Intel Xeon).", "pydefect, finite-size charge corrections, 11 runs: 2 to 3 s each on 4 vCPUs (AMD EPYC), summing to 30 s.", "Its runs, timed or not, include those on the perfect crystal, and any on an element, but not those behind its hull of competing phases."]}}